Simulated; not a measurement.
{"formula": "Sc2Se3", "space_group": "C2/m", "property": "point defect", "of": {"defect": "O on Se's site", "site": ["Se", "4i", 0.2565, 0, 0.7514]}, "method": {"name": "HSE06 supercell at one k-point, with the atoms held where r²SCAN left them after a search in PBEsol, and corrected for its size", "program": "VASP 6.6.1, with our DFT code for the band gap and the permittivities, and pydefect 0.10.1 for the correction"}, "notes": ["VASP then ran HSE06 on one of the defect's structures and on the perfect cell, with the atoms held. Those are the states that were stable in r²SCAN or might become so, and the hybrid hasn't tested any other charge. The valence-band top is the perfect cell's highest level, moved by r²SCAN's step from its k-point to the true top, and the gap of 1.4 eV is HSE06's by our DFT code.", "An electron that might trap itself beside it wasn't sought. Only the nearest neighbours are listed, so longer bonds may be left out."], "caution": "Some of these results are doubtful; see the notes after them.", "values": {"host_band_gap_eV": 1.4, "stable_charges": [0], "transition_levels": []}, "structure": {"cell": {"a": 6.67, "b": 11.542, "c": 6.666, "beta": 109.55}, "sites": [["Sc", "2a", 0, 0, 0], ["Sc", "2d", 0, 0.5, 0.5], ["Sc", "4g", 0, 0.3339, 0], ["Se", "4i", 0.2565, 0, 0.7514], ["Se", "8j", 0.2487, 0.3362, 0.7553]], "relaxed_in": "r²SCAN", "starting_structure": "a calculated one from the Alexandria database"}, "ground_state": {"method": "r²SCAN", "program": "our DFT code", "energy_above_hull_meV_per_atom": 0, "magnetic_order": "none"}, "notes_on_the_results": {"notes": ["Charges from +2 to −2 were calculated, in a supercell of 50 atoms whose images lie 10.9 Å apart. There, at one mean-value k-point, away from Γ, VASP relaxed 18 defect structures with PBEsol, and then, with r²SCAN, the best at each charge that the defect held. A relaxation stops, often at its first step in the second functional, once it is predicted to gain under 4 meV more in the first or 8 meV in the second, and that gain is counted. One that runs out of steps may have up to 50 meV left. The size correction (after Kumagai and Oba) uses a static permittivity of 22 to 24 by axis. Of two sites it is on the one that is lowest at a charge of 0, by 0.14 eV in PBEsol. Its other charges were started only there, and on another site its levels may differ.", "The defect is neutral at every Fermi level, with no level found in the gap. No positive state was found to be stable in the gap. No negative state was found to be stable in the gap.", "Counting from the valence-band top, the study from r²SCAN's energies, in the same gap, has no level in the gap.", "At a charge of 0, it has 3 Sc at 2.05 Å, where Se had 4 Sc at 2.69 to 2.75 Å (of which 1 Sc is now 3.66 Å away), and lies 0.8 Å off the site.", "Another form of this crystal is 2 meV per atom lower, so this one may be unstable to a distortion that this supercell can't hold.", "The remaining notes are on the crystal's structure and ground state.", "At its size, the gap in r²SCAN is typically 20 to 40% too narrow, by our tests, and can be under half the real one."], "on_the_method": {"known_error": "This sort of defect wasn't checked systematically, but donors' levels deeper than 0.1 eV were 0.3 eV from measured ones on average, and anion vacancies' 0.5 eV."}}, "run_times": {"this_property": ["Our DFT code, r²SCAN single point (10 atoms, 36 k-points): 6 s on 4 vCPUs (AMD EPYC).", "Our DFT code, HSE06 single point (10 atoms, 4×4×4 k-mesh): 45 s on 16 vCPUs (AMD EPYC).", "Our DFT code, r²SCAN single point with band energies (10 atoms, 84 k-points, bands at 4 k-points): 13 s on 4 vCPUs (AMD EPYC).", "Our DFT code, r²SCAN DFPT Γ-point phonons, permittivity and Born charges with their ground state (10 atoms, 4×4×4 k-mesh, 6×6×6 k-mesh for the density and further k-points of its own for the field's response): 92 s on 16 vCPUs (AMD EPYC).", "pydefect, finite-size charge corrections, 14 runs: 2 to 3 s each on 4 vCPUs (AMD EPYC), summing to 36 s.", "Its runs, timed or not, include those on the perfect crystal, and the semilocal search for the defect's structures."]}}